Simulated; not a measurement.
{"material": "amorphous SiO₂/largely crystalline HfO₂ with an oxide layer of 75% Lu and 25% Ga", "family": "dipole layers between amorphous silica and largely crystalline hafnia", "design": {"dopant": "Ga", "codopant": "Lu", "share": 75}, "added_cations_1e14_per_cm2": {"Ga": 1.81, "Lu": 5.44}, "method": "Learned potentials made this structure. NEP89 quenched the two films, and PET-MAD relaxed them, and then, with every mass set to 25 u, melted the middle of the stack at 5000 K, held it at 3200 K for 4.5 ps, cooled it to 1400 K in 9 ps and then to 100 K, and relaxed it. r²SCAN at 500 eV (PAW, Γ point, dipole correction) then relaxed it for up to 12 steps, towards 0.12 eV/Å. Atoms tagged 0 stayed where the potentials put them, and those tagged 2 moved as one body. The undoped stacks' and crystalline oxides' values were calculated beforehand in the DFT code, with the same PAW files. A threshold shift is the vacuum step of a blank, which is the same stack with a layer of HfO₂, less this stack's.", "check_against_measurements": "This method missed its check: for six elements, differences between mean shifts were 0.32 V off, where 0.25 was allowed and predicting no change gives 0.44. That supports a large change's direction, and not its size. The other quantities are unchecked. No measured shift was compared for Ga. No measured shift was compared for Lu.", "limits": "There is no silicon channel, gate metal or fixed charge, and the layer was put at the interface by hand. The potentials have no explicit long-range electrostatics. PET-MAD's energies favour large dipoles more than r²SCAN's do, so it probably exaggerates differences between layers. The slab's free faces can set its gap. The melt's height is fixed by an assumed volume for each oxide, which the added thickness mostly repeats.", "note": "This is one small glass. Its step scatters from glass to glass by 0.6 to 1.2 V, depending on the layer, so only the mean of many is a prediction. A state's shares are as the DFT code divides it among the atoms, and another division would give other shares.", "zero_of_the_shifts": "The blank only adds HfO₂ to HfO₂, which should shift nothing, yet its vacuum step lies 0.26 ± 0.05 V from that of the stack with no layer, for an unknown cause. So the zero of these shifts is unsure by about that much, and those from the blank were mostly more negative than the measured ones. This layer's mean shift is negative from the blank and positive from the stack with no layer, so the calculation doesn't show which way it moves a threshold.", "threshold_shift_of_all_cells_V": {"mean": -0.138, "standard_error": 0.07, "cells": 128, "mean_from_the_stack_with_no_layer": 0.127}, "r2SCAN": {"vacuum_step_hafnia_less_silica_eV": -1.857, "slab_gap_eV": 3.901, "highest_filled_state_shares": {"Si": 0.01, "O": 0.87, "Hf": 0.01, "Lu": 0.1, "Ga": 0.01}, "lowest_empty_state_shares": {"Si": 0.0, "O": 0.4, "Hf": 0.6, "Lu": 0.0, "Ga": 0.0}, "threshold_shift_V": -0.009, "largest_force_left_eV_per_angstrom": 0.089, "dopants": {"Ga": {"effective_coordination_number": 3.89, "oxygen_bond_angstrom": 1.832, "share_of_its_oxygens_on_Si": 0.38, "share_of_its_oxygens_on_Hf": 0.5}, "Lu": {"effective_coordination_number": 5.43, "oxygen_bond_angstrom": 2.217, "share_of_its_oxygens_on_Si": 0.48, "share_of_its_oxygens_on_Hf": 0.48}}, "Si_O_Si_bridges": 42, "oxygens_on_one_Si": 12, "O_O_bonds": 0}, "structure_from_the_learned_potentials": {"cell_angstrom": [10.5, 10.5, 29.0], "elements": "Si O O O O Si O Si O O O O O O O O Si O O O O Si Si O Si Si Si Si O O O O O O O O O Si O O O Si Si O O O Si O Si Si Si Si O O Si O O O O O O O Si Si O O Si Si O Si O O O O O O O Hf O O O O O O Hf Hf Hf Hf Hf Hf Hf O O Hf Hf Hf Hf Hf Hf Hf Hf Hf Hf O O O O O Hf O O O Hf O O Hf O O O O O O O O O O O O O Hf O O Hf O O O O O Hf O O O O O Lu O O O O Lu Ga Lu O O O Lu O O Lu O Lu O O Ga", "tags": "00000110011001011111111110001000100000011011111001110100100101001111111022111212111212111222212111111221221221112122111222122212221122221112211211111111111111111111", "positions_angstrom": [[9.438, 1.567, 7.43], [3.667, 6.087, 7.589], [10.252, 8.343, 5.809], [7.912, 2.169, 7.582], [0.241, 3.894, 8.711], [9.591, 7.901, 12.218], [8.469, 1.02, 13.578], [0.986, 3.529, 7.337], [6.335, 0.138, 7.344], [8.195, 4.187, 13.35], [4.844, 0.192, 11.309], [3.45, 8.221, 9.112], [4.907, 9.695, 5.452], [10.028, 0.395, 11.288], [9.073, 8.654, 8.308], [2.96, 6.827, 11.903], [1.504, 6.235, 12.107], [7.436, 0.55, 11.201], [0.989, 5.764, 10.628], [4.623, 1.097, 13.814], [2.449, 0.45, 12.44], [6.311, 6.709, 10.812], [8.683, 0.218, 12.185], [0.554, 7.55, 12.838], [10.296, 5.037, 9.792], [6.342, 1.71, 7.699], [2.511, 9.424, 8.522], [1.383, 8.343, 6.013], [8.766, 9.164, 12.797], [2.467, 2.821, 7.46], [5.47, 8.047, 7.393], [5.261, 2.635, 6.883], [8.706, 6.564, 12.556], [9.355, 0.16, 6.649], [1.267, 4.969, 6.663], [10.402, 2.577, 6.574], [9.43, 6.233, 9.049], [3.481, 10.419, 5.864], [10.253, 1.352, 8.824], [1.666, 10.237, 9.637], [5.248, 6.468, 9.621], [2.72, 5.62, 6.343], [4.704, 2.692, 13.234], [9.357, 4.38, 10.949], [5.962, 1.75, 9.334], [4.045, 9.181, 13.54], [1.044, 4.076, 16.554], [7.583, 8.795, 6.064], [6.082, 9.27, 6.529], [6.01, 1.297, 10.908], [3.976, 0.034, 12.689], [8.911, 7.664, 9.513], [2.229, 6.995, 5.579], [1.398, 2.106, 10.77], [9.071, 9.065, 6.72], [2.196, 9.582, 5.294], [0.754, 2.26, 13.352], [1.453, 8.596, 7.619], [3.56, 4.339, 5.676], [7.425, 7.679, 10.117], [3.37, 10.364, 7.504], [9.897, 8.178, 10.673], [4.518, 7.212, 8.401], [3.714, 2.834, 6.363], [9.553, 9.58, 16.135], [6.94, 5.259, 11.164], [1.922, 2.012, 12.328], [8.293, 5.01, 12.015], [3.25, 2.937, 12.525], [0.579, 0.869, 10.123], [5.78, 2.526, 11.977], [3.457, 1.497, 5.433], [0.403, 9.785, 21.68], [3.907, 2.011, 21.888], [4.097, 8.783, 17.753], [9.235, 9.031, 19.955], [7.974, 0.826, 18.536], [7.406, 0.538, 23.268], [4.187, 3.532, 17.905], [7.402, 9.784, 21.681], [2.378, 3.292, 19.962], [5.612, 8.569, 19.992], [2.01, 5.824, 19.565], [5.654, 6.945, 23.699], [7.314, 4.643, 19.644], [3.905, 0.537, 23.267], [9.138, 2.349, 18.048], [7.335, 9.78, 19.593], [2.043, 7.26, 17.969], [2.154, 8.376, 22.164], [9.155, 3.129, 22.184], [9.153, 4.503, 23.653], [2.156, 1.688, 23.704], [9.278, 7.931, 17.375], [5.654, 8.375, 22.164], [0.609, 10.004, 19.635], [2.249, 2.062, 18.374], [5.698, 2.052, 18.222], [5.571, 7.335, 18.132], [3.862, 4.76, 19.526], [3.951, 9.952, 19.497], [7.404, 5.795, 23.278], [3.904, 5.796, 23.278], [8.887, 7.0, 15.694], [9.154, 6.944, 23.699], [5.653, 9.75, 23.631], [9.158, 3.445, 20.017], [2.152, 4.503, 23.653], [5.655, 3.127, 22.185], [2.34, 0.079, 15.864], [1.474, 7.806, 15.947], [5.609, 3.352, 20.078], [0.404, 5.794, 23.277], [6.167, 6.201, 16.617], [3.902, 4.535, 21.699], [0.405, 0.538, 23.267], [7.402, 8.434, 18.026], [0.143, 6.537, 18.026], [9.009, 1.984, 16.141], [0.403, 4.536, 21.698], [5.654, 4.503, 23.652], [7.405, 4.537, 21.698], [5.684, 0.581, 19.662], [0.404, 2.013, 21.888], [9.157, 9.748, 23.632], [2.153, 6.944, 23.697], [2.309, 0.588, 19.889], [3.904, 7.259, 21.882], [0.403, 7.258, 21.88], [9.154, 8.374, 22.164], [2.218, 8.541, 19.902], [5.716, 5.892, 19.562], [2.156, 3.127, 22.184], [9.155, 1.687, 23.706], [7.404, 7.258, 21.881], [7.406, 2.013, 21.89], [0.297, 3.859, 18.048], [0.672, 8.987, 17.942], [0.054, 5.143, 19.616], [5.657, 1.688, 23.706], [2.155, 9.75, 23.632], [10.321, 4.362, 15.567], [8.749, 6.018, 19.527], [3.9, 9.784, 21.679], [4.303, 5.024, 15.934], [4.628, 6.622, 14.6], [4.969, 3.673, 14.444], [3.842, 6.222, 17.938], [2.026, 5.362, 16.389], [6.778, 7.152, 14.77], [4.189, 7.414, 13.038], [4.41, 10.248, 15.826], [1.882, 2.728, 16.492], [1.246, 5.209, 13.29], [5.85, 7.369, 12.214], [0.388, 6.331, 14.871], [0.298, 1.213, 18.553], [6.042, 1.119, 16.484], [9.538, 2.858, 14.228], [3.878, 0.938, 17.972], [7.8, 0.227, 15.523], [6.374, 9.094, 15.329], [7.322, 3.431, 18.029], [0.925, 9.601, 16.069]]}, "structure_after_r2SCAN": {"cell_angstrom": [10.5, 10.5, 29.0], "elements": "Si O O O O Si O Si O O O O O O O O Si O O O O Si Si O Si Si Si Si O O O O O O O O O Si O O O Si Si O O O Si O Si Si Si Si O O Si O O O O O O O Si Si O O Si Si O Si O O O O O O O Hf O O O O O O Hf Hf Hf Hf Hf Hf Hf O O Hf Hf Hf Hf Hf Hf Hf Hf Hf Hf O O O O O Hf O O O Hf O O Hf O O O O O O O O O O O O O Hf O O Hf O O O O O Hf O O O O O Lu O O O O Lu Ga Lu O O O Lu O O Lu O Lu O O Ga", "tags": "00000110011001011111111110001000100000011011111001110100100101001111111022111212111212111222212111111221221221112122111222122212221122221112211211111111111111111111", "positions_angstrom": [[9.438, 1.567, 7.43], [3.667, 6.087, 7.589], [10.252, 8.343, 5.809], [7.912, 2.169, 7.582], [0.241, 3.894, 8.711], [9.742, 7.916, 12.195], [8.535, 1.09, 13.342], [0.986, 3.529, 7.337], [6.335, 0.138, 7.344], [8.272, 4.346, 13.37], [4.952, 0.017, 11.251], [3.45, 8.221, 9.112], [4.907, 9.695, 5.452], [10.154, 0.415, 11.24], [9.073, 8.654, 8.308], [3.142, 6.951, 11.784], [1.712, 6.277, 11.902], [7.549, 0.318, 11.006], [1.145, 5.868, 10.427], [4.806, 0.963, 13.722], [2.579, 0.379, 12.4], [6.382, 6.672, 10.736], [8.786, 0.187, 12.04], [0.712, 7.493, 12.724], [10.382, 5.087, 9.753], [6.342, 1.71, 7.699], [2.511, 9.424, 8.522], [1.383, 8.343, 6.013], [8.991, 9.209, 12.837], [2.467, 2.821, 7.46], [5.47, 8.047, 7.393], [5.261, 2.635, 6.883], [8.76, 6.642, 12.48], [9.355, 0.16, 6.649], [1.267, 4.969, 6.663], [10.402, 2.577, 6.574], [9.43, 6.233, 9.049], [3.481, 10.419, 5.864], [10.253, 1.352, 8.824], [1.7, 10.236, 9.631], [5.275, 6.439, 9.591], [2.72, 5.62, 6.343], [4.956, 2.522, 13.096], [9.561, 4.444, 11.014], [5.966, 1.682, 9.305], [4.163, 9.089, 13.556], [1.628, 3.84, 16.188], [7.583, 8.795, 6.064], [6.082, 9.27, 6.529], [6.119, 1.099, 10.808], [4.094, -0.09, 12.642], [8.933, 7.673, 9.505], [2.229, 6.995, 5.579], [1.559, 2.098, 10.7], [9.071, 9.065, 6.72], [2.196, 9.582, 5.294], [0.932, 2.236, 13.253], [1.453, 8.596, 7.619], [3.56, 4.339, 5.676], [7.44, 7.696, 10.058], [3.37, 10.364, 7.504], [9.932, 8.217, 10.642], [4.518, 7.212, 8.401], [3.714, 2.834, 6.363], [10.052, 9.291, 15.944], [7.092, 5.237, 11.043], [2.108, 1.964, 12.248], [8.403, 5.062, 11.971], [3.485, 2.821, 12.445], [0.664, 0.905, 10.071], [6.01, 2.334, 11.855], [3.457, 1.497, 5.433], [1.006, 9.451, 21.314], [4.51, 1.677, 21.522], [4.674, 8.513, 17.432], [9.791, 8.7, 19.599], [8.494, 0.617, 18.296], [8.009, 0.205, 22.903], [4.927, 3.296, 17.532], [8.005, 9.451, 21.316], [3.004, 2.904, 19.516], [6.188, 8.256, 19.666], [2.547, 5.484, 19.223], [6.257, 6.612, 23.334], [7.899, 4.375, 19.275], [4.508, 0.203, 22.901], [9.715, 2.049, 17.705], [7.893, 9.494, 19.257], [2.596, 6.939, 17.635], [2.757, 8.042, 21.798], [9.758, 2.795, 21.818], [9.756, 4.169, 23.288], [2.759, 1.355, 23.338], [9.765, 7.57, 17.189], [6.258, 8.042, 21.798], [1.192, 9.673, 19.299], [2.769, 1.614, 17.816], [6.36, 1.753, 17.929], [6.115, 7.035, 17.827], [4.425, 4.382, 19.17], [4.54, 9.67, 19.17], [8.007, 5.461, 22.913], [4.507, 5.462, 22.912], [9.353, 6.775, 15.457], [9.757, 6.61, 23.334], [6.256, 9.416, 23.265], [9.759, 3.164, 19.656], [2.755, 4.169, 23.287], [6.258, 2.794, 21.819], [2.738, -0.014, 16.233], [2.124, 7.68, 15.603], [6.246, 3.027, 19.737], [1.007, 5.461, 22.911], [6.702, 5.891, 16.333], [4.505, 4.202, 21.333], [1.008, 0.205, 22.902], [7.896, 8.178, 17.695], [0.715, 6.138, 17.571], [9.528, 1.666, 15.82], [1.006, 4.203, 21.332], [6.257, 4.17, 23.287], [8.008, 4.203, 21.332], [6.266, 0.27, 19.391], [1.008, 1.68, 21.523], [9.76, 9.414, 23.266], [2.756, 6.611, 23.332], [2.874, 0.254, 19.475], [4.508, 6.925, 21.517], [1.006, 6.924, 21.515], [9.758, 8.04, 21.799], [2.808, 8.212, 19.566], [6.306, 5.582, 19.238], [2.759, 2.794, 21.818], [9.758, 1.354, 23.34], [8.007, 6.924, 21.516], [8.009, 1.679, 21.524], [0.946, 3.465, 17.68], [1.145, 8.549, 17.695], [0.648, 4.793, 19.216], [6.26, 1.354, 23.341], [2.758, 9.416, 23.267], [10.824, 4.161, 15.319], [9.338, 5.757, 19.078], [4.503, 9.45, 21.314], [4.796, 4.75, 15.745], [4.969, 6.451, 14.486], [5.417, 3.5, 14.224], [4.386, 5.944, 17.691], [2.554, 5.182, 16.078], [7.178, 6.856, 14.461], [4.365, 7.317, 13.039], [4.94, 9.997, 15.65], [2.623, 2.614, 16.029], [1.543, 5.16, 13.011], [5.994, 7.294, 12.165], [0.857, 6.179, 14.72], [0.814, 0.84, 18.189], [6.643, 0.788, 16.187], [9.671, 2.852, 14.045], [4.568, 0.7, 17.688], [8.312, -0.124, 15.173], [6.781, 8.825, 15.028], [7.942, 3.182, 17.665], [1.406, 9.37, 15.936]]}, "run_times": ["melt and quench of 2 cells with the learned potential PET-MAD, 64 runs (164 atoms): 2,304 to 6,166 s each on 4 vCPUs (AMD EPYC, Intel Xeon).", "r²SCAN relaxation, 128 runs (164 atoms): 111 to 1,505 s each on 16 vCPUs (AMD EPYC, Intel Xeon).", "HSE06 single point, 4 runs (164 atoms): 470 to 1,416 s each on 16 vCPUs (AMD EPYC, Intel Xeon)."]}